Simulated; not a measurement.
{"formula": "Ni14GaSi", "space_group": "P4/mmm", "property": "plasma frequency and Fermi velocity", "method": {"name": "r²SCAN", "program": "The DFT code and BoltzTraP2 26.3.1", "known_error": "In our tests on 28 metals, its plasma frequencies missed the measured ones by 13% in the median and were mostly too high, most of all in the magnets Fe and FeSn, at 1.7 and 2.6 times the measured."}, "notes": ["BoltzTraP2 interpolated the bands from 1960 irreducible k-points. The sums over the Fermi surface are at 300 K, without spin–orbit coupling. The plasma frequency is Drude's, unscreened. All electrons are taken to have one mean free path λ, which isn't calculated. Correlations that make electrons heavier are left out.", "These are the figures of the magnetic order that is given, and can change much with that order.", "The remaining notes are on the crystal's structure and ground state.", "r²SCAN can give a metal moments that are too large, or that the real one lacks, and can choose the wrong order."], "structure": {"cell": {"a": 4.954, "c": 6.949}, "sites": [["Ni", "1a", 0, 0, 0], ["Ni", "1c", 0.5, 0.5, 0], ["Ni", "2e", 0, 0.5, 0.5], ["Ni", "2f", 0, 0.5, 0], ["Ni", "8r", 0.2528, 0.2528, 0.2483], ["Ga", "1b", 0, 0, 0.5], ["Si", "1d", 0.5, 0.5, 0.5]], "relaxed_in": "r²SCAN", "starting_structure": "a calculated one from the Alexandria database"}, "values": {"plasma_frequency_eV": 4.24, "rms_fermi_velocity_1e5_m_per_s": 2.47, "resistivity_times_mean_free_path_1e-16_ohm_m2": 9.97, "lowest_plasma_frequency_eV": 3.88, "highest_plasma_frequency_eV": 4.41, "resistivity_times_mean_free_path_along_best_axis_1e-16_ohm_m2": 9.34, "resistivity_times_mean_free_path_along_worst_axis_1e-16_ohm_m2": 11.5, "spin_polarisation_of_current_percent": 52}, "ground_state": {"method": "r²SCAN", "program": "dft", "energy_above_hull_meV_per_atom": 31, "magnetic_order": "ferromagnetic"}, "notes_on_the_results": {"notes": ["The plasma frequency is 4.41 eV in the ab plane and 3.88 along c, with a root mean square of 4.24.", "The resistivity times λ is 9.34 × 10⁻¹⁶ Ω m² in the ab plane and 11.5 along c, with a harmonic mean of 9.97.", "The mean plasma frequency is 3.70 eV for the majority spin and 2.08 eV for the minority spin, which add in squares. In these sums the two spins have 0.15 and 1.05 states per eV and atom, with root-mean-square velocities of 6.12 and 1.30 × 10⁵ m/s. With one relaxation time, the current's spin polarisation is 52%, in favour of the majority spin."]}, "run_times": {"this_property": ["r²SCAN single point with band energies, 22 runs (16 atoms, 1,280 k-points, spin-polarised): from 44 s (bands at 154 k-points) to 89 s (bands at 280 k-points) on 16 vCPUs, summing to 23 min.", "BoltzTraP2, band interpolation and Boltzmann transport, 5 runs (16 atoms): from 11 s (24 bands, 126 irreducible k-points) to 42 s (25 bands, 1,960 irreducible k-points) on 4 vCPUs (Intel Xeon), summing to 1.7 min.", "Together these used 6.3 vCPU-hours."]}}